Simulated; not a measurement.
{"formula": "B4C", "space_group": "Cm", "property": "the gap and the moments in a hybrid functional", "method": {"name": "a hybrid functional, starting from the crystal as relaxed in r²SCAN", "program": "dft", "settings": {"hybrid": "PBE0"}, "run_in": "PBE0", "as_run": ["The DFT code calculated the crystal as relaxed in r²SCAN, with no atom moved, in PBE0, which has 25% exact exchange at every range, with the rest of exchange and correlation from PBE."], "in_general": "Bands and any moments are made self-consistent in the hybrid from the ground state's magnetic order, with atoms held and without spin–orbit coupling. The less a crystal screens, the more exact exchange it needs. In our tests against 125 nonmagnetic solids' measured gaps, HSE06 was mostly nearer where PBE0 gave under 5 eV, which averaged 0.5 too wide. PBE0 was nearer above. Beyond 6.5 eV both fell short. The DFT code gives the levels and the moments, and our own scripts find the band edges among them.", "caveats": ["Real boron carbide has mostly B₁₁C icosahedra and C–B–C chains, and is rhombohedral because the C takes different places in different icosahedra. In this ordered monoclinic model it always takes the same."]}, "notes": ["The DFT code calculated the crystal as relaxed in r²SCAN, with no atom moved, in PBE0, which has 25% exact exchange at every range, with the rest of exchange and correlation from PBE."], "values": {"band_gap_by_PBE0_in_eV": 4.51}, "structure": {"cell": {"a": 8.753, "b": 5.594, "c": 5.045, "beta": 118.8}, "sites": [["B", "2a", 0, 0, 0], ["B", "2a", 0.1852, 0, 0.6568], ["B", "2a", 0.3834, 0, 0.6312], ["B", "2a", 0.6939, 0, 0.8083], ["B", "4b", 0.0249, 0.1625, 0.324], ["B", "4b", 0.1327, 0.2568, 0.1185], ["B", "4b", 0.2509, 0.2543, 0.5141], ["B", "4b", 0.3566, 0.161, 0.304], ["C", "2a", 0.1965, 0, 0.9944], ["C", "2a", 0.5729, 0, 0.9232], ["C", "2a", 0.8177, 0, 0.701]], "relaxed_in": "r²SCAN", "starting_structure": "a calculated one from the Materials Project"}, "notes_on_the_results": {"notes": ["Band gap (PBE0): 4.51 eV, indirect, from the zone-boundary point k = (1, 0, 0) to the zone-boundary point k = (0, 0, 0.5). The least direct gap is 4.86 eV, at the zone-boundary point k = (1, 0, 0). r²SCAN's own gap is 3.22 eV, and its least direct gap is 3.48 eV. Here k is in the reciprocal axes of the conventional cell."]}, "run_times": {"this_calculation": ["PBE0 single point with band energies (15 atoms, 60 k-points, bands at 4 k-points): 45 s on 16 vCPUs (Intel Xeon)."]}}